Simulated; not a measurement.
{"series": "Ti(N(CH3)2)3(Cp)* → Ti(cyclo[CCHCHCHCH])(N(CH3)2)3* + H* (Cp is cyclopentadienyl, C5H5), on the clean faces of conductors", "what_changes": "the face", "about": "These values are gathered from the members' own records, and the series may have further members that aren't given here. A pair of members is compared in the methods that have both. The methods disagree on it if two put it in opposite orders, each by more than any stated margin, and it's otherwise too close to tell if one is within that margin. Signs are counted likewise. A percentage is null where the mean size is within the margin. Agreement between methods doesn't show that they're right.", "quantities": [{"quantity": "the reaction's energy, in eV", "methods_and_checks": ["Plane-wave PAW DFT. rev-vdW-DF2 made the structures and vibrations, from starts that learned potentials proposed, and r²SCAN+rVV10, optB88-vdW and RPBE are single points on those structures. optB88-vdW is close kin to rev-vdW-DF2, so their agreement shows little, and RPBE has no dispersion, so it binds large fragments too weakly. A star marks what is adsorbed. Each fragment is alone in its cell on a clean face, where a film that grows is crowded and rough. Energies are electronic, with no zero-point energy unless they say so. Against 9 binding energies of H, O and small molecules on Ru, Rh and Ir, derived from measurements, the mean absolute error was 0.33 eV (29% of the mean size) in rev-vdW-DF2, 0.49 (43%) in r²SCAN+rVV10, 0.33 (29%) in optB88-vdW and 0.29 (25%) in RPBE. In rev-vdW-DF2, all of them were too strong. RPBE's error is mostly that of NH₃ and two alkanes, which it binds too weakly or not at all. In rev-vdW-DF2, 7 differences between them of over 0.2 eV (0.61 on average) were 25% off, and 100% had the right sign. So rev-vdW-DF2 missed our pass mark (0.2 eV and 25%, with differences under 50% off and 85% right in sign). Trends between faces are barely tested. No measured case had a halogen, a precursor or a large ligand, or was on Mo or a compound. In all 26 whole reactions that were checked against tabulated enthalpies (of metal halides, carbonyls and RuO₄), all four methods put the way from the gaseous precursor to the film too far uphill, by a mean 1.6 to 1.9 eV a molecule (47% to 57% of the mean size). Their spread doesn't show this error, and how it's shared among the steps is unknown."], "members": [{"member": "Al₃Ti(110)", "note": "Ti(N(CH3)2)3(Cp)* is taken as it lands from the gas, with no full bond from its Ti to the slab. A form with one may be much lower, and may be the one in which it lands on another face.", "rev-vdW-DF2": 0.02, "r²SCAN+rVV10": 0.06, "optB88-vdW": 0.03, "RPBE": 0.52}, {"member": "C49-TiSi₂(021)", "note": "Ti(N(CH3)2)3(Cp)* is taken as it lands from the gas, with no full bond from its Ti to the slab. A form with one may be much lower, and may be the one in which it lands on another face.", "rev-vdW-DF2": -0.51, "r²SCAN+rVV10": -0.7, "optB88-vdW": -0.4, "RPBE": 0.22}, {"member": "C54-TiSi₂(111)", "note": "Ti(N(CH3)2)3(Cp)* is taken as it lands from the gas, with no full bond from its Ti to the slab. A form with one may be much lower, and may be the one in which it lands on another face. Ti(cyclo[CCHCHCHCH])(N(CH3)2)3* moves an atom of the slab by 0.86 Å, so it doesn't simply lie on the face as that was cut.", "rev-vdW-DF2": -0.01, "r²SCAN+rVV10": 0.04, "optB88-vdW": 0.07, "RPBE": 0.4}, {"member": "C54-TiSi₂(131)", "note": "Ti(N(CH3)2)3(Cp)* is taken as it lands from the gas, with no full bond from its Ti to the slab. A form with one may be much lower, and may be the one in which it lands on another face. Ti(N(CH3)2)3(Cp)* has a ring that lies on the slab, and holds its Ti by only one carbon, so it's well on the way to splitting. Ti(cyclo[CCHCHCHCH])(N(CH3)2)3* has a ring that lies on the slab, and holds its Ti by only one carbon, so it's well on the way to splitting.", "rev-vdW-DF2": -0.66, "r²SCAN+rVV10": -0.72, "optB88-vdW": -0.61, "RPBE": -0.16}, {"member": "TiN(100)", "note": "Ti(N(CH3)2)3(Cp)* is taken as it lands from the gas, with no full bond from its Ti to the slab. A form with one may be much lower, and may be the one in which it lands on another face.", "rev-vdW-DF2": -0.49, "r²SCAN+rVV10": -0.41, "optB88-vdW": -0.54, "RPBE": -0.51}, {"member": "TiSi(210)", "note": "Ti(N(CH3)2)3(Cp)* is taken as it lands from the gas, with no full bond from its Ti to the slab. A form with one may be much lower, and may be the one in which it lands on another face. Ti(cyclo[CCHCHCHCH])(N(CH3)2)3* has a ring that lies on the slab, and holds its Ti by only one carbon, so it's well on the way to splitting.", "rev-vdW-DF2": -1.15, "r²SCAN+rVV10": -1.1, "optB88-vdW": -0.99, "RPBE": -0.08}, {"member": "γ-TiAl(110)", "note": "Ti(N(CH3)2)3(Cp)* is taken as it lands from the gas, with no full bond from its Ti to the slab. A form with one may be much lower, and may be the one in which it lands on another face.", "rev-vdW-DF2": -0.44, "r²SCAN+rVV10": -0.45, "optB88-vdW": -0.44, "RPBE": 0.02}], "agreement": {"margin": 0.05, "all methods but RPBE": {"on_each_member's_sign": {"agree": 5, "disagree": 0, "too_close_to_tell": 2}, "on_each_pair's_order": {"agree": 16, "disagree": 1, "too_close_to_tell": 4}}, "all methods": {"on_each_member's_sign": {"agree": 3, "disagree": 1, "too_close_to_tell": 3}, "on_each_pair's_order": {"agree": 13, "disagree": 5, "too_close_to_tell": 3}}, "r²SCAN+rVV10 against rev-vdW-DF2": {"on_each_member's_sign": {"agree": 5, "disagree": 0, "too_close_to_tell": 2}, "on_each_pair's_order": {"agree": 17, "disagree": 0, "too_close_to_tell": 4}, "mean_difference": -0.00571, "mean_absolute_difference_as_percent_of_the_mean_size": 14.6, "mean_absolute_difference_in_changes_between_members_as_percent_of_their_mean_size": 22.3}, "optB88-vdW against rev-vdW-DF2": {"on_each_member's_sign": {"agree": 5, "disagree": 0, "too_close_to_tell": 2}, "on_each_pair's_order": {"agree": 17, "disagree": 0, "too_close_to_tell": 4}, "mean_difference": 0.0514, "mean_absolute_difference_as_percent_of_the_mean_size": 14.0, "mean_absolute_difference_in_changes_between_members_as_percent_of_their_mean_size": 18.9}, "RPBE against rev-vdW-DF2": {"on_each_member's_sign": {"agree": 3, "disagree": 1, "too_close_to_tell": 3}, "on_each_pair's_order": {"agree": 14, "disagree": 4, "too_close_to_tell": 3}, "mean_difference": 0.521, "mean_absolute_difference_as_percent_of_the_mean_size": 112.5, "mean_absolute_difference_in_changes_between_members_as_percent_of_their_mean_size": 80.9}}}, {"quantity": "the barrier, as the rise from the reactants to the highest of them, the top and the products, in eV", "methods_and_checks": ["Plane-wave PAW DFT. rev-vdW-DF2 made the structures and vibrations, from starts that learned potentials proposed, and r²SCAN+rVV10, optB88-vdW and RPBE are single points on those structures. optB88-vdW is close kin to rev-vdW-DF2, so their agreement shows little, and RPBE has no dispersion, so it binds large fragments too weakly. A star marks what is adsorbed. Each fragment is alone in its cell on a clean face, where a film that grows is crowded and rough. Energies are electronic, with no zero-point energy unless they say so. Against 15 barriers of small molecules on Ru, Rh, Ir and NiAl, derived from measurements (three are those of functionals that match molecular beams, one of them RPBE), the mean absolute error was 0.41 eV (46% of the mean size) in rev-vdW-DF2, 0.50 (55%) in r²SCAN+rVV10, 0.35 (39%) in optB88-vdW and 0.16 (18%) in RPBE. On average rev-vdW-DF2 put the 7 from the gas 0.56 eV (77%) too low, the 5 splittings on the surface 0.29 eV (31%) too low and the 3 recombinations 0.28 eV (22%) too high. In rev-vdW-DF2, 29 differences between them of over 0.2 eV (0.87 on average) were 58% off, and 86% had the right sign. So rev-vdW-DF2 missed our pass mark (0.2 eV and 25%, with differences under 50% off and 85% right in sign). RPBE met it. Trends between faces are barely tested. No measured case had a halogen, a precursor or a large ligand, or was on Mo or a silicide. In all 26 whole reactions that were checked against tabulated enthalpies (of metal halides, carbonyls and RuO₄), all four methods put the way from the gaseous precursor to the film too far uphill, by a mean 1.6 to 1.9 eV a molecule (47% to 57% of the mean size). Their spread doesn't show this error, and how it's shared among the steps is unknown."], "members": [{"member": "Al₃Ti(110)", "note": "Ti(N(CH3)2)3(Cp)* is taken as it lands from the gas, with no full bond from its Ti to the slab. A form with one may be much lower, and may be the one in which it lands on another face.", "rev-vdW-DF2": 1.06, "r²SCAN+rVV10": 1.11, "optB88-vdW": 1.18, "RPBE": 1.76}, {"member": "C49-TiSi₂(021)", "note": "Ti(N(CH3)2)3(Cp)* is taken as it lands from the gas, with no full bond from its Ti to the slab. A form with one may be much lower, and may be the one in which it lands on another face.", "rev-vdW-DF2": 0.82, "r²SCAN+rVV10": 0.76, "optB88-vdW": 0.95, "RPBE": 1.49}, {"member": "C54-TiSi₂(111)", "note": "Ti(N(CH3)2)3(Cp)* is taken as it lands from the gas, with no full bond from its Ti to the slab. A form with one may be much lower, and may be the one in which it lands on another face. Ti(cyclo[CCHCHCHCH])(N(CH3)2)3* moves an atom of the slab by 0.86 Å, so it doesn't simply lie on the face as that was cut.", "rev-vdW-DF2": 1.04, "r²SCAN+rVV10": 1.11, "optB88-vdW": 1.17, "RPBE": 1.35}, {"member": "C54-TiSi₂(131)", "note": "Ti(N(CH3)2)3(Cp)* is taken as it lands from the gas, with no full bond from its Ti to the slab. A form with one may be much lower, and may be the one in which it lands on another face. Ti(N(CH3)2)3(Cp)* has a ring that lies on the slab, and holds its Ti by only one carbon, so it's well on the way to splitting. Ti(cyclo[CCHCHCHCH])(N(CH3)2)3* has a ring that lies on the slab, and holds its Ti by only one carbon, so it's well on the way to splitting. ", "rev-vdW-DF2": 0.15, "r²SCAN+rVV10": 0.09, "optB88-vdW": 0.17, "RPBE": 0.19}, {"member": "TiN(100)", "note": "Ti(N(CH3)2)3(Cp)* is taken as it lands from the gas, with no full bond from its Ti to the slab. A form with one may be much lower, and may be the one in which it lands on another face.", "rev-vdW-DF2": 0.99, "r²SCAN+rVV10": 1.3, "optB88-vdW": 1.11, "RPBE": 0.94}, {"member": "TiSi(210)", "note": "Ti(N(CH3)2)3(Cp)* is taken as it lands from the gas, with no full bond from its Ti to the slab. A form with one may be much lower, and may be the one in which it lands on another face. Ti(cyclo[CCHCHCHCH])(N(CH3)2)3* has a ring that lies on the slab, and holds its Ti by only one carbon, so it's well on the way to splitting. ", "rev-vdW-DF2": 0.47, "r²SCAN+rVV10": 0.65, "optB88-vdW": 0.58, "RPBE": 1.29}, {"member": "γ-TiAl(110)", "note": "Ti(N(CH3)2)3(Cp)* is taken as it lands from the gas, with no full bond from its Ti to the slab. A form with one may be much lower, and may be the one in which it lands on another face. The top has a moment, but r²SCAN+rVV10 would make the whole slab a magnet. So that method ran without spin, and its energy includes rev-vdW-DF2's change with spin, of -0.01 eV. The top has a moment in RPBE that differs from rev-vdW-DF2's by over 2 μB, so that energy may include the slab's own magnetism.", "rev-vdW-DF2": 1.12, "r²SCAN+rVV10": 1.18, "optB88-vdW": 1.2, "RPBE": 1.71}], "agreement": {"margin": 0.05, "all methods but RPBE": {"on_each_member's_sign": {"agree": 7, "disagree": 0}, "on_each_pair's_order": {"agree": 15, "disagree": 3, "too_close_to_tell": 3}}, "all methods": {"on_each_member's_sign": {"agree": 7, "disagree": 0}, "on_each_pair's_order": {"agree": 12, "disagree": 6, "too_close_to_tell": 3}}, "r²SCAN+rVV10 against rev-vdW-DF2": {"on_each_member's_sign": {"agree": 7, "disagree": 0}, "on_each_pair's_order": {"agree": 17, "disagree": 2, "too_close_to_tell": 2}, "mean_difference": 0.0786, "mean_absolute_difference_as_percent_of_the_mean_size": 14.0, "mean_absolute_difference_in_changes_between_members_as_percent_of_their_mean_size": 37.4}, "optB88-vdW against rev-vdW-DF2": {"on_each_member's_sign": {"agree": 7, "disagree": 0}, "on_each_pair's_order": {"agree": 17, "disagree": 0, "too_close_to_tell": 4}, "mean_difference": 0.101, "mean_absolute_difference_as_percent_of_the_mean_size": 12.6, "mean_absolute_difference_in_changes_between_members_as_percent_of_their_mean_size": 10.2}, "RPBE against rev-vdW-DF2": {"on_each_member's_sign": {"agree": 7, "disagree": 0}, "on_each_pair's_order": {"agree": 15, "disagree": 3, "too_close_to_tell": 3}, "mean_difference": 0.44, "mean_absolute_difference_as_percent_of_the_mean_size": 56.3, "mean_absolute_difference_in_changes_between_members_as_percent_of_their_mean_size": 99.5}}}]}